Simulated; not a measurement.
{"material": "Si₀.₅₆₂₅Ge₀.₄₀₆₂₅Sn₀.₀₃₁₂₅/Si on Si(001)", "family": "junctions of silicon, germanium and tin", "design": {"substrate": "Si", "face": "001", "first": "Si0.5625Ge0.40625Sn0.03125", "second": "Si"}, "junction": "Si₀.₅₆₂₅Ge₀.₄₀₆₂₅Sn₀.₀₃₁₂₅/Si on Si(001)", "substrate": "Si", "face": "001", "method": "VASP. Each layer is strained to the substrate's lattice and relaxed in r²SCAN+rVV10. Its band edges are HSE06's, plus the shift that spin–orbit coupling gives the valence edge in r²SCAN. A superlattice of the two, relaxed in r²SCAN, lines them up. An alloy's conduction edge is the centre of its lowest unfolded valley. Its valence edge comes from the centre of its cell's three top levels, split again by the standard three-band formula, with its parents' calculated splitting under this strain and the cell's own strength of spin–orbit coupling.", "check_against_measurements": {"summary": "Against 19 measured junctions on (001), the barrier for holes missed by 0.10 eV on average, which passed narrowly. Most were measured by only one laboratory each, 17 have pure silicon as one side, and only three differ in tin, by up to 10%. The four barriers for electrons all join silicon to alloys with at most 35% germanium, so those in germanium-rich or tin alloys are unchecked, as are junctions of germanium with its tin alloys, the (110) face and the gaps.", "properties": {"barrier for holes": {"bar": "met", "least_change_taken_as_resolved": "0.2 eV"}, "barrier for electrons": {"bar": "missed, with only four measured junctions against the six needed, though those were 0.05 eV off on average", "least_change_taken_as_resolved": "0.2 eV"}}}, "limits": "The atoms are at rest and the interfaces abrupt. Each layer is taken as coherent and uniform, whether or not it could be grown so. This method's gaps are mostly too small, by up to about 0.3 eV in cubic III–V compounds, 0.5 in cubic II–VI ones and 0.9 in ZnO, so it can close a narrow gap that is really open. Against the centre of the top levels in cells of 256 atoms, in r²SCAN without spin–orbit coupling, an alloy's valence edge was mostly within 0.04 eV, but up to 0.12 too low in alloys of very unlike anions, whose highest, partly localised level lay up to 0.18 above it. The small cell also mixes the valleys, so the conduction edge can lie 0.3 eV above the cell's lowest level, and is then uncertain by about 0.1.", "definition": "A barrier is the step in energy that a carrier meets in passing from the first layer into the second, as the mean of the superlattice's two interfaces. For electrons it is the second layer's conduction edge less the first's, and for holes the first layer's valence edge less the second's.", "barriers_eV": {"HSE06": {"electrons": -0.13, "holes": 0.488}, "HSE06 with spin–orbit coupling": {"electrons": -0.13, "holes": 0.534}}, "alignment_as_calculated": "of type II, with electrons in the second layer and holes in the first, whose edges lie 0.59 eV apart, though its smaller barrier is near enough to zero for the method's error to change the type", "first_layer": {"material": "Si0.5625Ge0.40625Sn0.03125", "cell": "one special quasirandom structure of 32 atoms", "unstrained_a_by_Vegards_law_A": 5.555, "mean_strain_in_plane_percent": -2.21, "strain_along_growth_axis_percent": 1.43, "mean_tensile_stress_in_plane_GPa": -3.6, "mean_bond_lengths_A": {"Ge–Ge": 2.421, "Ge–Sn": 2.544, "Si–Ge": 2.379, "Si–Si": 2.34, "Si–Sn": 2.505}, "band_gap_eV": {"HSE06": 0.781, "HSE06 with spin–orbit coupling": 0.719}, "HSE06_valleys_above_conduction_edge_eV": {"Δ": [0.0, 0.0, 0.28], "X": [0.15, 0.15, 0.37], "L": [0.67, 0.66, 0.67, 0.68], "Γ": [1.92]}, "splitting_of_top_two_valence_bands_from_its_parents_under_this_strain_eV": 0.097, "small_cells_own_highest_level_above_the_valence_edge_eV": 0.019, "structure_before_relaxing": {"cell_A": [[7.682, 0.0, 0.0], [0.0, 7.682, 0.0], [0.0, 0.0, 11.346]], "symbols": ["Sn", "Si", "Si", "Si", "Ge", "Si", "Ge", "Si", "Ge", "Ge", "Si", "Si", "Ge", "Si", "Si", "Ge", "Si", "Ge", "Ge", "Si", "Si", "Si", "Ge", "Ge", "Si", "Si", "Si", "Si", "Si", "Ge", "Ge", "Ge"], "positions_A": [[0.0, 0.0, 0.709], [1.92, 0.0, 2.127], [1.92, 1.92, 3.546], [0.0, 1.92, 4.964], [0.0, 0.0, 6.382], [1.92, 0.0, 7.801], [1.92, 1.92, 9.219], [0.0, 1.92, 10.637], [0.0, 3.841, 0.709], [1.92, 3.841, 2.127], [1.92, 5.762, 3.546], [0.0, 5.762, 4.964], [0.0, 3.841, 6.382], [1.92, 3.841, 7.801], [1.92, 5.762, 9.219], [0.0, 5.762, 10.637], [3.841, 0.0, 0.709], [5.762, 0.0, 2.127], [5.762, 1.92, 3.546], [3.841, 1.92, 4.964], [3.841, 0.0, 6.382], [5.762, 0.0, 7.801], [5.762, 1.92, 9.219], [3.841, 1.92, 10.637], [3.841, 3.841, 0.709], [5.762, 3.841, 2.127], [5.762, 5.762, 3.546], [3.841, 5.762, 4.964], [3.841, 3.841, 6.382], [5.762, 3.841, 7.801], [5.762, 5.762, 9.219], [3.841, 5.762, 10.637]]}, "structure_after_relaxing": {"cell_A": [[7.682, 0.0, 0.0], [0.0, 7.682, 0.0], [0.0, 0.0, 11.268]], "symbols": ["Sn", "Si", "Si", "Si", "Ge", "Si", "Ge", "Si", "Ge", "Ge", "Si", "Si", "Ge", "Si", "Si", "Ge", "Si", "Ge", "Ge", "Si", "Si", "Si", "Ge", "Ge", "Si", "Si", "Si", "Si", "Si", "Ge", "Ge", "Ge"], "positions_A": [[0.037, 0.015, 0.719], [2.032, 0.0, 2.242], [1.948, 1.91, 3.571], [0.031, 1.916, 4.914], [0.003, -0.007, 6.324], [1.947, -0.021, 7.728], [1.931, 1.94, 9.106], [0.003, 2.004, 10.473], [-0.021, 3.825, 0.703], [1.943, 3.838, 2.152], [1.945, 5.769, 3.568], [0.004, 5.764, 4.888], [0.04, 3.848, 6.303], [1.966, 3.866, 7.709], [1.956, 5.747, 9.084], [0.032, 5.681, 10.442], [3.805, -0.008, 0.755], [5.654, -0.03, 2.209], [5.736, 1.963, 3.574], [3.81, 1.93, 4.979], [3.836, -0.004, 6.326], [5.734, 0.006, 7.703], [5.751, 1.908, 9.128], [3.836, 1.917, 10.623], [3.855, 3.85, 0.739], [5.737, 3.867, 2.125], [5.739, 5.719, 3.57], [3.838, 5.748, 4.956], [3.806, 3.842, 6.303], [5.719, 3.838, 7.68], [5.723, 5.779, 9.105], [3.804, 5.766, 10.593]]}}, "second_layer": {"material": "Si", "cell": "four atoms", "unstrained_a_by_Vegards_law_A": 5.432, "mean_strain_in_plane_percent": 0.0, "strain_along_growth_axis_percent": 0.0, "mean_tensile_stress_in_plane_GPa": 0.0, "mean_bond_lengths_A": {"Si–Si": 2.352}, "band_gap_eV": {"HSE06": 1.138, "HSE06 with spin–orbit coupling": 1.123}, "HSE06_valleys_above_conduction_edge_eV": {"Δ": [-0.0, -0.0, 0.0], "X": [0.15, 0.15, 0.15], "L": [1.1, 1.1, 1.1, 1.1], "Γ": [2.18]}, "r2SCAN_splitting_of_top_two_valence_bands_eV": 0.0, "structure_before_relaxing": {"cell_A": [[3.841, 0.0, 0.0], [0.0, 3.841, 0.0], [0.0, 0.0, 5.432]], "symbols": ["Si", "Si", "Si", "Si"], "positions_A": [[0.0, 0.0, 0.679], [1.92, 0.0, 2.037], [1.92, 1.92, 3.395], [0.0, 1.92, 4.753]]}, "structure_after_relaxing": {"cell_A": [[3.841, 0.0, 0.0], [0.0, 3.841, 0.0], [0.0, 0.0, 5.432]], "symbols": ["Si", "Si", "Si", "Si"], "positions_A": [[0.0, 0.0, 0.679], [1.92, 0.0, 2.037], [1.92, 1.92, 3.395], [0.0, 1.92, 4.753]]}}, "superlattice_before_relaxing": {"cell_A": [[7.682, 0.0, 0.0], [0.0, 7.682, 0.0], [0.0, 0.0, 33.199]], "symbols": ["Sn", "Si", "Si", "Si", "Ge", "Si", "Ge", "Si", "Ge", "Ge", "Si", "Si", "Ge", "Si", "Si", "Ge", "Si", "Ge", "Ge", "Si", "Si", "Si", "Ge", "Ge", "Si", "Si", "Si", "Si", "Si", "Ge", "Ge", "Ge", "Sn", "Si", "Si", "Si", "Ge", "Ge", "Si", "Si", "Si", "Ge", "Ge", "Si", "Si", "Si", "Si", "Si", "Si", "Si", "Si", "Si", "Si", "Si", "Si", "Si", "Si", "Si", "Si", "Si", "Si", "Si", "Si", "Si", "Si", "Si", "Si", "Si", "Si", "Si", "Si", "Si", "Si", "Si", "Si", "Si", "Si", "Si", "Si", "Si", "Si", "Si", "Si", "Si", "Si", "Si", "Si", "Si", "Si", "Si", "Si", "Si", "Si", "Si", "Si", "Si"], "positions_A": [[0.037, 0.015, 0.719], [2.032, 0.0, 2.242], [1.948, 1.91, 3.571], [0.031, 1.916, 4.914], [0.003, 7.675, 6.324], [1.947, 7.661, 7.728], [1.931, 1.94, 9.106], [0.003, 2.004, 10.473], [7.661, 3.825, 0.703], [1.943, 3.838, 2.152], [1.945, 5.769, 3.568], [0.004, 5.764, 4.888], [0.04, 3.848, 6.303], [1.966, 3.866, 7.709], [1.956, 5.747, 9.084], [0.032, 5.681, 10.442], [3.805, 7.674, 0.755], [5.654, 7.652, 2.209], [5.736, 1.963, 3.574], [3.81, 1.93, 4.979], [3.836, 7.678, 6.326], [5.734, 0.006, 7.703], [5.751, 1.908, 9.128], [3.836, 1.917, 10.623], [3.855, 3.85, 0.739], [5.737, 3.867, 2.125], [5.739, 5.719, 3.57], [3.838, 5.748, 4.956], [3.806, 3.842, 6.303], [5.719, 3.838, 7.68], [5.723, 5.779, 9.105], [3.804, 5.766, 10.593], [0.037, 0.015, 11.988], [2.032, 0.0, 13.511], [1.948, 1.91, 14.84], [0.031, 1.916, 16.182], [7.661, 3.825, 11.971], [1.943, 3.838, 13.421], [1.945, 5.769, 14.837], [0.004, 5.764, 16.157], [3.805, 7.674, 12.024], [5.654, 7.652, 13.478], [5.736, 1.963, 14.842], [3.81, 1.93, 16.247], [3.855, 3.85, 12.007], [5.737, 3.867, 13.393], [5.739, 5.719, 14.839], [3.838, 5.748, 16.225], [0.0, 0.0, 17.582], [1.92, 0.0, 18.94], [1.92, 1.92, 20.298], [0.0, 1.92, 21.656], [0.0, 0.0, 23.014], [1.92, 0.0, 24.372], [1.92, 1.92, 25.73], [0.0, 1.92, 27.088], [0.0, 0.0, 28.446], [1.92, 0.0, 29.804], [1.92, 1.92, 31.162], [0.0, 1.92, 32.52], [0.0, 3.841, 17.582], [1.92, 3.841, 18.94], [1.92, 5.762, 20.298], [0.0, 5.762, 21.656], [0.0, 3.841, 23.014], [1.92, 3.841, 24.372], [1.92, 5.762, 25.73], [0.0, 5.762, 27.088], [0.0, 3.841, 28.446], [1.92, 3.841, 29.804], [1.92, 5.762, 31.162], [0.0, 5.762, 32.52], [3.841, 0.0, 17.582], [5.762, 0.0, 18.94], [5.762, 1.92, 20.298], [3.841, 1.92, 21.656], [3.841, 0.0, 23.014], [5.762, 0.0, 24.372], [5.762, 1.92, 25.73], [3.841, 1.92, 27.088], [3.841, 0.0, 28.446], [5.762, 0.0, 29.804], [5.762, 1.92, 31.162], [3.841, 1.92, 32.52], [3.841, 3.841, 17.582], [5.762, 3.841, 18.94], [5.762, 5.762, 20.298], [3.841, 5.762, 21.656], [3.841, 3.841, 23.014], [5.762, 3.841, 24.372], [5.762, 5.762, 25.73], [3.841, 5.762, 27.088], [3.841, 3.841, 28.446], [5.762, 3.841, 29.804], [5.762, 5.762, 31.162], [3.841, 5.762, 32.52]]}, "superlattice_after_relaxing": {"cell_A": [[7.682, 0.0, 0.0], [0.0, 7.682, 0.0], [0.0, 0.0, 33.199]], "symbols": ["Sn", "Si", "Si", "Si", "Ge", "Si", "Ge", "Si", "Ge", "Ge", "Si", "Si", "Ge", "Si", "Si", "Ge", "Si", "Ge", "Ge", "Si", "Si", "Si", "Ge", "Ge", "Si", "Si", "Si", "Si", "Si", "Ge", "Ge", "Ge", "Sn", "Si", "Si", "Si", "Ge", "Ge", "Si", "Si", "Si", "Ge", "Ge", "Si", "Si", "Si", "Si", "Si", "Si", "Si", "Si", "Si", "Si", "Si", "Si", "Si", "Si", "Si", "Si", "Si", "Si", "Si", "Si", "Si", "Si", "Si", "Si", "Si", "Si", "Si", "Si", "Si", "Si", "Si", "Si", "Si", "Si", "Si", "Si", "Si", "Si", "Si", "Si", "Si", "Si", "Si", "Si", "Si", "Si", "Si", "Si", "Si", "Si", "Si", "Si", "Si"], "positions_A": [[0.029, -0.002, 0.727], [2.041, 0.0, 2.232], [1.951, 1.908, 3.57], [0.035, 1.916, 4.918], [0.004, 7.675, 6.329], [1.947, 7.661, 7.736], [1.93, 1.939, 9.116], [0.004, 2.0, 10.484], [7.657, 3.848, 0.732], [1.952, 3.844, 2.161], [1.953, 5.776, 3.573], [0.005, 5.768, 4.888], [0.042, 3.85, 6.306], [1.965, 3.867, 7.719], [1.956, 5.748, 9.092], [0.035, 5.687, 10.452], [3.816, 7.68, 0.735], [5.647, 7.659, 2.22], [5.734, 1.965, 3.588], [3.806, 1.93, 4.988], [3.835, 7.681, 6.337], [5.734, 0.008, 7.71], [5.752, 1.906, 9.139], [3.834, 1.915, 10.637], [3.86, 3.846, 0.734], [5.729, 3.867, 2.143], [5.731, 5.724, 3.58], [3.837, 5.751, 4.971], [3.804, 3.843, 6.313], [5.719, 3.838, 7.689], [5.723, 5.782, 9.116], [3.801, 5.768, 10.606], [0.044, 0.016, 12.007], [2.033, 0.001, 13.544], [1.948, 1.921, 14.866], [0.022, 1.921, 16.207], [7.663, 3.826, 11.975], [1.94, 3.836, 13.43], [1.942, 5.757, 14.858], [0.001, 5.755, 16.189], [3.8, 7.673, 12.045], [5.655, 7.648, 13.492], [5.74, 1.967, 14.845], [3.823, 1.945, 16.259], [3.855, 3.85, 12.019], [5.741, 3.867, 13.397], [5.744, 5.712, 14.848], [3.844, 5.728, 16.23], [-0.002, -0.007, 17.556], [1.919, -0.008, 18.921], [1.917, 1.912, 20.287], [0.001, 1.916, 21.648], [-0.001, -0.0, 23.005], [1.916, -0.001, 24.36], [1.914, 1.916, 25.719], [-0.001, 1.919, 27.089], [0.001, 0.001, 28.455], [1.926, 0.003, 29.815], [1.947, 1.947, 31.153], [-0.004, 2.016, 32.437], [0.009, 3.842, 17.565], [1.91, 3.845, 18.952], [1.916, 5.766, 20.298], [-0.001, 5.763, 21.653], [-0.0, 3.839, 23.005], [1.919, 3.84, 24.364], [1.914, 5.764, 25.719], [-0.001, 5.763, 27.09], [-0.003, 3.84, 28.45], [1.953, 3.839, 29.764], [1.948, 5.736, 31.142], [0.001, 5.67, 32.427], [3.845, -0.01, 17.567], [5.765, -0.003, 18.926], [5.766, 1.916, 20.288], [3.841, 1.918, 21.644], [3.842, -0.001, 23.006], [5.765, -0.0, 24.36], [5.766, 1.915, 25.72], [3.841, 1.909, 27.063], [3.838, 0.001, 28.44], [5.753, 0.001, 29.806], [5.73, 1.936, 31.15], [3.84, 1.925, 32.569], [3.836, 3.844, 17.619], [5.775, 3.839, 18.937], [5.767, 5.762, 20.29], [3.843, 5.761, 21.647], [3.841, 3.839, 23.006], [5.763, 3.839, 24.365], [5.766, 5.765, 25.72], [3.84, 5.773, 27.064], [3.843, 3.84, 28.389], [5.727, 3.841, 29.775], [5.73, 5.748, 31.149], [3.835, 5.76, 32.561]]}, "run_times": ["r²SCAN+rVV10 relaxation of a strained layer in VASP, 2 runs (4 to 32 atoms): 43 to 1,214 s each on 16 vCPUs (AMD EPYC).", "r²SCAN and HSE06 levels of a strained layer in VASP, 2 runs (4 to 32 atoms): 32 to 2,370 s each on 16 vCPUs (AMD EPYC, Intel Xeon).", "r²SCAN levels of a strained layer, without and with spin–orbit coupling, in VASP, 2 runs (4 to 32 atoms): 29 to 472 s each on 16 vCPUs (Intel Xeon).", "r²SCAN relaxation of the superlattice in VASP (96 atoms): 639 s on 60 vCPUs (AMD EPYC)."]}